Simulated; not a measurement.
{"material": "amorphous SiO₂/largely crystalline HfO₂ with an oxide layer of 75% Sm and 25% P", "family": "dipole layers between amorphous silica and largely crystalline hafnia", "design": {"dopant": "Sm", "codopant": "P", "share": 25}, "added_cations_1e14_per_cm2": {"P": 1.81, "Sm": 5.44}, "method": "Learned potentials made this structure. NEP89 quenched the two films, and PET-MAD relaxed them, and then, with every mass set to 25 u, melted the middle of the stack at 5000 K, held it at 3200 K for 4.5 ps, cooled it to 1400 K in 9 ps and then to 100 K, and relaxed it. r²SCAN in our DFT code at 500 eV (PAW, Γ point, dipole correction) then relaxed it for up to 12 steps, towards 0.12 eV/Å. Atoms tagged 0 stayed where the potentials put them, and those tagged 2 moved as one body. The undoped stacks' and crystalline oxides' values were calculated beforehand in our DFT code, with the same PAW files. A threshold shift is the vacuum step of a blank, which is the same stack with a layer of HfO₂, less this stack's. The learned potential is poor for open 4f shells, so it melted Y in place of Sm, and only the DFT relaxation tells the two apart. There Sm is trivalent, with its 4f electrons held in the core, so their levels are left out of the gap. In trials with P alone, no chain of bonds joined the silica to the hafnia in 3 of 16 cells. The shift of such a cell is that of two separate faces with the oxide between them, and not of a bonded gate stack.", "check_against_measurements": "This method missed its check: for six elements, differences between mean shifts were 0.32 V off, where 0.25 was allowed and predicting no change gives 0.44. That supports a large change's direction, and not its size. The other quantities are unchecked. No measured shift was compared for P. No measured shift was compared for Sm.", "limits": "There is no silicon channel, gate metal or fixed charge, and the layer was put at the interface by hand. The potentials have no explicit long-range electrostatics. PET-MAD's energies favour large dipoles more than r²SCAN's do, so it probably exaggerates differences between layers. The slab's free faces can set its gap. The melt's height is fixed by an assumed volume for each oxide, which the added thickness mostly repeats.", "note": "This is one small glass. Its step scatters from glass to glass by 0.6 to 1.2 V, depending on the layer, so only the mean of many is a prediction. A state's shares are as our DFT code divides it among the atoms, and another division would give other shares.", "caution": "Some of these results are doubtful; see the notes after them.", "zero_of_the_shifts": "The blank only adds HfO₂ to HfO₂, which should shift nothing, yet its vacuum step lies 0.26 ± 0.05 V from that of the stack with no layer, for an unknown cause. So the zero of these shifts is unsure by about that much, and those from the blank were mostly more negative than the measured ones.", "threshold_shift_of_all_cells_V": {"mean": -0.531, "standard_error": 0.08, "cells": 126, "mean_from_the_stack_with_no_layer": -0.278}, "r2SCAN": {"vacuum_step_hafnia_less_silica_eV": -0.093, "slab_gap_eV": 3.71, "highest_filled_state_shares": {"O": 0.95, "Si": 0.0, "Hf": 0.05, "Sm": 0.0, "P": 0.0}, "lowest_empty_state_shares": {"O": 0.61, "Si": 0.24, "Hf": 0.02, "Sm": 0.14, "P": 0.0}, "threshold_shift_V": -1.748, "largest_force_left_eV_per_angstrom": 0.073, "dopants": {"P": {"effective_coordination_number": 3.95, "oxygen_bond_angstrom": 1.54, "share_of_its_oxygens_on_Si": 0.12, "share_of_its_oxygens_on_Hf": 0.25}, "Sm": {"effective_coordination_number": 5.38, "oxygen_bond_angstrom": 2.337, "share_of_its_oxygens_on_Si": 0.36, "share_of_its_oxygens_on_Hf": 0.61}}, "Si_O_Si_bridges": 43, "oxygens_on_one_Si": 11, "O_O_bonds": 0}, "structure_from_the_learned_potentials": {"cell_angstrom": [10.5, 10.5, 30.0], "elements": "O Si O Si O O Si Si O Si O Si O O O O Si O O O O Si Si O O O Si O O O O O Si O O O O Si O O O O Si O O Si Si Si O O O Si O O Si O O O O O O Si Si O O O O O Si Si Si Si O Hf O O Hf O O O Hf Hf O O O Hf O Hf O Hf O O Hf O O O O Hf O O O O O Hf Hf O O Hf Hf O O Hf Hf O Hf O O Hf O O O O O O O O Hf O Hf O Hf O O O O O O Hf O O O Hf Hf Hf O Sm O P Sm O O O P O O Sm O O O O O Sm Sm O Sm O", "tags": "0011100001111100010101111001100101010111011010111111001101100000000000111122222221121211112122221211111121212222222221211112222111221212111121111111111111111111111111", "positions_angstrom": [[10.264, 2.8, 5.585], [2.263, 7.018, 7.13], [4.935, 2.899, 13.564], [8.311, 0.966, 14.006], [4.066, 7.171, 10.796], [3.798, 2.827, 8.375], [10.419, 5.594, 7.625], [8.931, 3.667, 6.094], [3.517, 6.931, 6.127], [5.18, 7.855, 11.795], [4.246, 0.738, 10.123], [3.672, 2.225, 9.843], [6.413, 6.741, 12.083], [5.786, 9.213, 10.97], [2.628, 7.058, 8.71], [5.298, 7.05, 7.951], [6.586, 6.3, 8.543], [8.304, 1.857, 12.625], [7.691, 7.498, 8.608], [8.67, 6.349, 10.709], [1.378, 5.684, 6.947], [1.394, 4.827, 12.214], [2.232, 9.044, 16.466], [9.02, 2.487, 10.059], [0.6, 0.447, 11.174], [4.754, 1.205, 6.433], [3.985, 2.627, 6.77], [6.754, 1.299, 10.555], [2.84, 4.403, 12.845], [5.816, 10.239, 8.404], [1.142, 0.468, 6.216], [2.762, 9.533, 14.893], [9.658, 3.0, 8.656], [2.507, 1.788, 12.563], [2.437, 2.69, 6.222], [0.652, 5.693, 13.337], [10.167, 6.987, 8.402], [7.236, 5.644, 11.172], [4.233, 3.159, 11.036], [7.011, 1.234, 14.938], [7.506, 3.908, 5.308], [1.726, 8.495, 10.797], [5.73, 0.071, 10.032], [3.308, 9.922, 7.526], [0.641, 3.374, 11.794], [5.055, 7.336, 6.363], [0.638, 9.584, 10.161], [9.058, 7.433, 9.521], [6.267, 5.548, 9.9], [7.454, 4.038, 11.565], [9.67, 8.824, 10.147], [3.72, 3.064, 12.593], [1.452, 8.335, 6.622], [1.031, 9.946, 8.622], [2.544, 7.119, 10.298], [2.074, 2.164, 9.988], [5.306, 8.948, 6.14], [1.743, 5.849, 10.956], [4.343, 8.133, 13.122], [5.923, 6.235, 5.498], [10.247, 4.506, 8.808], [1.723, 9.815, 7.2], [6.281, 4.722, 6.069], [6.855, 5.044, 7.558], [4.933, 3.802, 6.141], [8.547, 2.899, 7.477], [9.44, 5.187, 6.404], [0.447, 2.175, 8.07], [0.943, 2.064, 6.501], [4.836, 10.209, 7.098], [1.336, 1.926, 11.366], [7.812, 2.427, 11.178], [4.106, 4.037, 16.24], [0.904, 9.164, 19.69], [0.59, 6.372, 24.629], [0.585, 8.814, 24.69], [9.34, 2.426, 24.267], [2.336, 6.421, 22.67], [4.086, 6.371, 24.627], [2.337, 1.174, 22.686], [2.336, 7.667, 24.259], [9.596, 0.282, 16.983], [2.373, 0.076, 19.22], [9.336, 9.146, 22.877], [8.15, 7.212, 19.216], [5.839, 2.426, 24.268], [4.11, 10.457, 21.052], [5.837, 1.09, 20.53], [0.614, 5.171, 21.123], [2.329, 6.066, 20.513], [5.834, 6.425, 22.669], [9.67, 1.254, 14.891], [0.589, 5.009, 23.152], [2.337, 3.892, 22.87], [7.588, 8.814, 24.692], [0.588, 3.571, 24.686], [0.92, 2.583, 20.07], [9.337, 7.67, 24.26], [5.553, 0.098, 18.769], [9.665, 4.785, 18.862], [6.601, 8.092, 17.203], [4.611, 1.695, 16.491], [4.355, 2.53, 20.346], [9.305, 5.941, 20.405], [4.087, 10.26, 23.168], [2.69, 8.014, 20.244], [9.34, 6.422, 22.673], [0.701, 6.558, 17.538], [7.588, 10.262, 23.17], [5.839, 3.896, 22.873], [7.588, 1.129, 24.645], [2.338, 2.424, 24.268], [0.587, 10.261, 23.169], [9.341, 3.892, 22.869], [7.591, 5.008, 23.149], [0.591, 1.127, 24.645], [4.085, 8.812, 24.688], [0.678, 3.553, 18.188], [4.088, 1.126, 24.644], [5.673, 8.243, 19.793], [4.081, 5.162, 20.94], [9.34, 6.701, 16.788], [0.592, 0.073, 21.103], [5.838, 9.15, 22.881], [7.591, 3.571, 24.683], [5.838, 1.178, 22.686], [5.836, 7.668, 24.259], [7.542, 5.094, 21.041], [7.317, 9.058, 19.047], [9.673, 9.939, 18.914], [4.087, 5.008, 23.151], [2.336, 9.147, 22.877], [7.088, 2.587, 20.173], [9.338, 1.173, 22.687], [1.915, 5.347, 18.672], [7.586, 6.374, 24.623], [9.864, 2.034, 17.936], [2.533, 1.527, 20.569], [2.59, 2.688, 17.814], [7.568, 10.386, 20.777], [4.087, 3.569, 24.684], [7.411, 6.306, 17.43], [4.054, 9.192, 19.292], [5.873, 4.288, 20.218], [2.432, 2.332, 15.369], [5.983, 3.292, 15.364], [1.485, 8.442, 17.884], [3.392, 2.711, 16.503], [9.535, 5.488, 14.985], [1.112, 10.36, 16.493], [0.248, 7.247, 19.673], [0.53, 4.725, 16.479], [9.386, 8.826, 14.21], [3.76, 9.184, 17.204], [0.32, 9.122, 13.661], [2.242, 7.755, 13.725], [6.229, 5.04, 18.482], [8.402, 9.868, 13.506], [1.773, 7.444, 15.841], [9.305, 9.169, 15.689], [7.475, 4.962, 15.756], [1.402, 0.69, 14.476], [5.735, 10.243, 16.483], [8.962, 7.407, 13.948], [9.378, 1.401, 20.292], [7.671, 10.487, 17.472]]}, "structure_after_r2SCAN": {"cell_angstrom": [10.5, 10.5, 30.0], "elements": "O Si O Si O O Si Si O Si O Si O O O O Si O O O O Si Si O O O Si O O O O O Si O O O O Si O O O O Si O O Si Si Si O O O Si O O Si O O O O O O Si Si O O O O O Si Si Si Si O Hf O O Hf O O O Hf Hf O O O Hf O Hf O Hf O O Hf O O O O Hf O O O O O Hf Hf O O Hf Hf O O Hf Hf O Hf O O Hf O O O O O O O O Hf O Hf O Hf O O O O O O Hf O O O Hf Hf Hf O Sm O P Sm O O O P O O Sm O O O O O Sm Sm O Sm O", "tags": "0011100001111100010101111001100101010111011010111111001101100000000000111122222221121211112122221211111121212222222221211112222111221212111121111111111111111111111111", "positions_angstrom": [[10.264, 2.8, 5.585], [2.263, 7.018, 7.13], [4.971, 2.889, 13.511], [8.28, 0.866, 13.912], [4.052, 7.21, 10.872], [3.798, 2.827, 8.375], [10.419, 5.594, 7.625], [8.931, 3.667, 6.094], [3.517, 6.931, 6.127], [5.242, 7.883, 11.811], [4.255, 0.724, 10.122], [3.688, 2.21, 9.834], [6.44, 6.737, 12.059], [5.826, 9.211, 10.941], [2.628, 7.058, 8.71], [5.298, 7.05, 7.951], [6.586, 6.3, 8.543], [8.305, 1.848, 12.591], [7.691, 7.498, 8.608], [8.68, 6.33, 10.68], [1.378, 5.684, 6.947], [1.421, 4.791, 12.143], [2.16, 8.931, 16.428], [9.026, 2.48, 10.048], [0.623, 0.428, 11.174], [4.754, 1.205, 6.433], [3.985, 2.627, 6.77], [6.756, 1.308, 10.521], [2.866, 4.397, 12.796], [5.816, 10.239, 8.404], [1.142, 0.468, 6.216], [2.758, 9.429, 14.879], [9.658, 3.0, 8.656], [2.568, 1.781, 12.486], [2.437, 2.69, 6.222], [0.672, 5.657, 13.241], [10.167, 6.987, 8.402], [7.249, 5.638, 11.157], [4.252, 3.174, 10.99], [6.942, 1.04, 14.793], [7.506, 3.908, 5.308], [1.726, 8.482, 10.773], [5.743, 0.074, 10.028], [3.308, 9.922, 7.526], [0.672, 3.343, 11.733], [5.055, 7.336, 6.363], [0.639, 9.572, 10.16], [9.059, 7.436, 9.518], [6.262, 5.548, 9.894], [7.469, 4.037, 11.539], [9.669, 8.826, 10.135], [3.754, 3.057, 12.553], [1.452, 8.335, 6.622], [1.031, 9.946, 8.622], [2.56, 7.12, 10.295], [2.089, 2.115, 9.939], [5.306, 8.948, 6.14], [1.785, 5.816, 10.894], [4.498, 8.192, 13.176], [5.923, 6.235, 5.498], [10.247, 4.506, 8.808], [1.723, 9.815, 7.2], [6.281, 4.722, 6.069], [6.855, 5.044, 7.558], [4.933, 3.802, 6.141], [8.547, 2.899, 7.477], [9.44, 5.187, 6.404], [0.447, 2.175, 8.07], [0.943, 2.064, 6.501], [4.836, 10.209, 7.098], [1.374, 1.902, 11.326], [7.81, 2.425, 11.16], [4.059, 3.939, 16.21], [0.861, 9.067, 19.633], [0.546, 6.263, 24.56], [0.54, 8.705, 24.622], [9.295, 2.317, 24.199], [2.291, 6.312, 22.601], [4.041, 6.262, 24.558], [2.292, 1.064, 22.617], [2.291, 7.558, 24.19], [9.544, 0.176, 16.911], [2.336, -0.044, 19.14], [9.292, 9.037, 22.808], [8.129, 7.135, 19.182], [5.794, 2.317, 24.199], [4.057, 10.335, 20.984], [5.767, 0.976, 20.464], [0.56, 5.051, 21.056], [2.278, 5.954, 20.462], [5.789, 6.316, 22.601], [9.598, 1.192, 14.832], [0.544, 4.899, 23.083], [2.292, 3.782, 22.802], [7.543, 8.705, 24.623], [0.543, 3.461, 24.618], [0.894, 2.494, 19.964], [9.292, 7.56, 24.192], [5.522, -0.041, 18.699], [9.63, 4.743, 18.764], [6.558, 7.942, 17.148], [4.511, 1.564, 16.437], [4.29, 2.403, 20.278], [9.262, 5.848, 20.362], [4.042, 10.151, 23.099], [2.652, 7.891, 20.15], [9.295, 6.312, 22.604], [0.642, 6.451, 17.521], [7.544, 10.153, 23.102], [5.794, 3.787, 22.804], [7.544, 1.019, 24.576], [2.293, 2.314, 24.2], [0.542, 10.151, 23.1], [9.296, 3.783, 22.8], [7.546, 4.899, 23.081], [0.546, 1.018, 24.576], [4.041, 8.703, 24.62], [0.638, 3.456, 18.104], [4.044, 1.017, 24.575], [5.642, 8.116, 19.744], [4.03, 5.047, 20.868], [9.31, 6.646, 16.727], [0.59, -0.015, 21.037], [5.794, 9.041, 22.812], [7.546, 3.462, 24.614], [5.793, 1.068, 22.617], [5.792, 7.559, 24.19], [7.505, 4.97, 20.969], [7.259, 8.971, 18.989], [9.651, 9.881, 18.839], [4.042, 4.898, 23.083], [2.292, 9.037, 22.809], [7.024, 2.468, 20.101], [9.293, 1.064, 22.618], [1.868, 5.234, 18.626], [7.541, 6.264, 24.554], [9.798, 1.971, 17.782], [2.465, 1.392, 20.501], [2.507, 2.57, 17.717], [7.495, 10.262, 20.717], [4.042, 3.46, 24.616], [7.406, 6.197, 17.42], [4.026, 9.068, 19.249], [5.824, 4.174, 20.169], [2.397, 2.296, 15.255], [6.015, 3.185, 15.418], [1.346, 8.354, 17.814], [3.332, 2.61, 16.426], [9.508, 5.394, 14.892], [1.061, 10.264, 16.423], [0.214, 7.152, 19.668], [0.518, 4.642, 16.414], [9.373, 8.741, 14.057], [3.673, 8.994, 17.181], [0.326, 8.97, 13.54], [2.32, 7.586, 13.676], [6.21, 4.886, 18.422], [8.461, 9.818, 13.305], [1.728, 7.336, 15.802], [9.252, 9.11, 15.526], [7.448, 4.91, 15.745], [1.36, 0.594, 14.349], [5.65, 10.021, 16.309], [8.897, 7.343, 13.786], [9.295, 1.361, 20.219], [7.63, 10.351, 17.377]]}, "notes_on_the_results": {"known_limit": "Where our DFT code holds a lanthanide's 4f shell in the core, it uses pslibrary's PAW files with an added f projector. That projector was set by agreement with VASP, so a repeat in VASP isn't wholly independent. "}, "run_times": ["melt and quench of 2 cells with the learned potential PET-MAD, 64 runs (166 atoms): 2,978 to 6,451 s each on 4 vCPUs (AMD EPYC, Intel Xeon).", "r²SCAN relaxation in our DFT code, 128 runs (166 atoms): 169 to 1,270 s each on 16 vCPUs (AMD EPYC, Intel Xeon).", "HSE06 single point in our DFT code, 3 runs (166 atoms): 434 to 578 s each on 16 vCPUs (AMD EPYC)."]}